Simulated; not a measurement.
{"material": "amorphous SiO₂/largely crystalline HfO₂ with an oxide layer of 75% Y and 25% Ta", "family": "dipole layers between amorphous silica and largely crystalline hafnia", "design": {"dopant": "Y", "codopant": "Ta", "share": 25}, "added_cations_1e14_per_cm2": {"Ta": 1.81, "Y": 5.44}, "method": "Learned potentials made this structure. NEP89 quenched the two films, and PET-MAD relaxed them, and then, with every mass set to 25 u, melted the middle of the stack at 5000 K, held it at 3200 K for 4.5 ps, cooled it to 1400 K in 9 ps and then to 100 K, and relaxed it. r²SCAN at 500 eV (PAW, Γ point, dipole correction) then relaxed it for up to 12 steps, towards 0.12 eV/Å. Atoms tagged 0 stayed where the potentials put them, and those tagged 2 moved as one body. The undoped stacks' and crystalline oxides' values were calculated beforehand in the DFT code, with the same PAW files. A threshold shift is the vacuum step of a blank, which is the same stack with a layer of HfO₂, less this stack's.", "check_against_measurements": "This method missed its check: for six elements, differences between mean shifts were 0.32 V off, where 0.25 was allowed and predicting no change gives 0.44. That supports a large change's direction, and not its size. The other quantities are unchecked. Measured with Y alone, in other stacks: −0.14 V for 0.1 nm of its oxide, and −0.22 V for 0.7 nm (Zheng et al., IEEE Transactions on Electron Devices, 2022).", "limits": "There is no silicon channel, gate metal or fixed charge, and the layer was put at the interface by hand. The potentials have no explicit long-range electrostatics. PET-MAD's energies favour large dipoles more than r²SCAN's do, so it probably exaggerates differences between layers. The slab's free faces can set its gap. The melt's height is fixed by an assumed volume for each oxide, which the added thickness mostly repeats.", "note": "This is one small glass. Its step scatters from glass to glass by 0.6 to 1.2 V, depending on the layer, so only the mean of many is a prediction. A state's shares are as the DFT code divides it among the atoms, and another division would give other shares.", "zero_of_the_shifts": "The blank only adds HfO₂ to HfO₂, which should shift nothing, yet its vacuum step lies 0.26 ± 0.05 V from that of the stack with no layer, for an unknown cause. So the zero of these shifts is unsure by about that much, and those from the blank were mostly more negative than the measured ones. This layer's mean shift is negative from the blank and positive from the stack with no layer, so the calculation doesn't show which way it moves a threshold.", "threshold_shift_of_all_cells_V": {"mean": -0.205, "standard_error": 0.072, "cells": 128, "mean_from_the_stack_with_no_layer": 0.06}, "r2SCAN": {"vacuum_step_hafnia_less_silica_eV": -2.7, "slab_gap_eV": 3.624, "highest_filled_state_shares": {"Si": 0.02, "O": 0.95, "Hf": 0.0, "Y": 0.03, "Ta": 0.0}, "lowest_empty_state_shares": {"Si": 0.0, "O": 0.41, "Hf": 0.34, "Y": 0.01, "Ta": 0.24}, "threshold_shift_V": 0.678, "largest_force_left_eV_per_angstrom": 0.101, "dopants": {"Ta": {"effective_coordination_number": 5.05, "oxygen_bond_angstrom": 1.947, "share_of_its_oxygens_on_Si": 0.27, "share_of_its_oxygens_on_Hf": 0.55}, "Y": {"effective_coordination_number": 5.55, "oxygen_bond_angstrom": 2.27, "share_of_its_oxygens_on_Si": 0.61, "share_of_its_oxygens_on_Hf": 0.46}}, "Si_O_Si_bridges": 38, "oxygens_on_one_Si": 20, "O_O_bonds": 0}, "structure_from_the_learned_potentials": {"cell_angstrom": [10.5, 10.5, 30.0], "elements": "Si O Si O Si O Si Si O O O Si O Si O O O Si O O O O Si O Si O O O O Si O O O O O O Si Si Si Si Si O O O O O Si O O O O O O O O O Si O O O Si Si O O O Si O Si O O Si Si O O Hf Hf O O Hf O Hf O O O O Hf Hf O Hf O Hf O O Hf O O O O O Hf O Hf O O O O Hf O O O O Hf O O Hf O O Hf Hf O O Hf O Hf Hf O Hf O O O Hf O O O Hf O O O O O O Hf Hf O O O O O Y Y O O Y Y O O O Y Ta O Ta O Y O O O", "tags": "0101000011111101111111011001100100101110100001111000001000010100110100101212211221211221122211122111212111112212111122111222121212212212221212221111111111111111111111", "positions_angstrom": [[3.743, 9.258, 7.579], [3.423, 3.115, 11.454], [0.996, 9.025, 6.738], [1.814, 10.089, 10.578], [5.669, 6.847, 7.745], [3.729, 0.395, 7.793], [1.188, 6.043, 6.418], [9.689, 3.949, 6.187], [5.322, 8.762, 14.396], [10.428, 6.217, 12.487], [7.121, 10.453, 18.76], [8.719, 1.26, 9.61], [1.274, 7.487, 10.476], [2.346, 2.688, 12.647], [6.398, 7.084, 9.17], [6.25, 2.846, 14.755], [3.298, 8.888, 16.697], [5.76, 4.374, 15.115], [0.466, 4.954, 10.272], [8.902, 0.118, 10.718], [3.835, 6.292, 18.519], [0.801, 3.278, 12.441], [3.985, 4.706, 6.54], [3.562, 9.108, 12.32], [9.756, 2.96, 13.036], [5.349, 4.508, 5.614], [6.988, 3.467, 7.448], [8.678, 2.719, 10.303], [9.855, 3.207, 19.098], [10.188, 5.199, 8.853], [9.614, 4.097, 7.814], [6.061, 2.706, 11.2], [8.946, 6.193, 9.137], [3.477, 3.138, 6.778], [9.289, 9.312, 13.053], [4.702, 2.614, 8.86], [3.101, 10.317, 17.4], [8.708, 0.11, 12.358], [4.607, 2.327, 10.532], [4.295, 1.884, 7.475], [7.5, 3.498, 11.113], [2.595, 9.152, 6.43], [4.532, 5.652, 7.79], [8.241, 4.316, 5.482], [0.747, 9.041, 8.348], [2.45, 1.061, 12.695], [1.048, 6.108, 11.311], [7.718, 7.167, 11.415], [7.148, 0.362, 12.709], [8.18, 1.117, 6.443], [0.695, 7.567, 6.071], [9.844, 1.242, 8.453], [0.072, 10.287, 6.25], [0.232, 5.026, 5.601], [4.241, 0.763, 10.822], [2.716, 5.594, 6.015], [6.854, 4.629, 6.296], [5.634, 1.477, 6.663], [7.288, 1.22, 8.854], [1.794, 1.433, 20.291], [9.772, 1.103, 6.801], [6.021, 8.039, 15.655], [5.046, 8.304, 7.243], [3.22, 8.6, 8.972], [7.099, 4.86, 10.392], [7.585, 6.382, 10.051], [6.85, 6.189, 6.806], [1.724, 8.777, 9.625], [0.929, 5.877, 8.029], [10.278, 2.436, 6.003], [3.036, 10.433, 11.611], [7.044, 1.832, 7.358], [9.21, 8.482, 17.123], [3.034, 3.111, 22.506], [5.623, 1.471, 19.26], [1.785, 6.603, 24.092], [5.888, 4.857, 24.516], [9.878, 6.514, 15.118], [2.924, 10.082, 20.369], [0.639, 4.854, 24.518], [1.786, 3.105, 24.092], [6.96, 1.463, 20.758], [8.284, 3.104, 22.506], [9.444, 1.222, 17.205], [7.605, 0.697, 15.689], [9.697, 8.353, 22.988], [7.036, 3.106, 24.093], [9.041, 8.332, 20.676], [2.97, 3.206, 20.368], [0.641, 8.354, 24.512], [4.448, 8.357, 22.988], [5.563, 10.107, 22.702], [1.506, 2.756, 17.797], [2.882, 3.091, 16.242], [9.953, 6.421, 18.953], [0.641, 1.356, 24.515], [8.282, 6.608, 22.505], [9.532, 1.345, 20.794], [3.342, 1.077, 16.41], [8.552, 6.431, 16.611], [3.082, 4.859, 24.464], [8.319, 6.354, 20.264], [0.311, 6.602, 22.702], [6.975, 2.832, 18.494], [4.136, 4.914, 20.903], [4.112, 8.378, 20.829], [8.282, 10.313, 20.461], [7.392, 6.533, 18.43], [0.313, 3.106, 22.702], [3.032, 10.105, 22.504], [1.446, 7.272, 17.644], [9.698, 4.853, 22.989], [9.697, 10.106, 18.994], [1.942, 4.941, 16.592], [0.264, 1.43, 18.863], [2.683, 6.795, 14.887], [8.333, 1.359, 24.464], [1.784, 10.104, 24.089], [0.189, 8.293, 18.809], [1.688, 10.235, 18.272], [1.643, 8.335, 20.234], [9.698, 1.356, 22.988], [5.89, 1.355, 24.517], [7.034, 6.606, 24.091], [8.182, 3.194, 20.34], [3.083, 8.356, 24.463], [3.06, 6.606, 20.352], [3.082, 1.357, 24.457], [6.996, 4.837, 16.183], [8.33, 4.857, 24.461], [4.448, 4.857, 22.989], [6.954, 4.798, 20.285], [8.333, 8.356, 24.464], [8.282, 10.107, 22.507], [0.561, 4.687, 18.181], [5.562, 3.106, 22.704], [3.033, 6.606, 22.505], [5.891, 8.358, 24.515], [4.271, 1.291, 20.872], [0.309, 10.104, 22.702], [9.882, 3.485, 14.565], [4.45, 1.356, 22.986], [7.036, 10.106, 24.093], [5.562, 6.608, 22.701], [8.382, 3.734, 12.497], [9.459, 4.655, 17.004], [7.368, 7.268, 15.153], [1.794, 4.84, 19.878], [8.721, 7.337, 13.275], [0.979, 5.343, 14.262], [5.052, 6.952, 16.395], [6.562, 9.158, 16.691], [5.779, 4.944, 18.294], [8.316, 2.889, 16.079], [5.304, 5.405, 13.99], [4.292, 3.023, 18.879], [4.576, 4.113, 16.311], [5.934, 0.553, 14.3], [3.097, 6.966, 16.723], [4.156, 10.472, 18.682], [8.208, 10.139, 17.17], [2.372, 5.846, 12.245], [4.036, 7.133, 13.159], [2.603, 3.233, 14.227], [9.566, 1.382, 12.936], [9.406, 4.825, 20.951]]}, "structure_after_r2SCAN": {"cell_angstrom": [10.5, 10.5, 30.0], "elements": "Si O Si O Si O Si Si O O O Si O Si O O O Si O O O O Si O Si O O O O Si O O O O O O Si Si Si Si Si O O O O O Si O O O O O O O O O Si O O O Si Si O O O Si O Si O O Si Si O O Hf Hf O O Hf O Hf O O O O Hf Hf O Hf O Hf O O Hf O O O O O Hf O Hf O O O O Hf O O O O Hf O O Hf O O Hf Hf O O Hf O Hf Hf O Hf O O O Hf O O O Hf O O O O O O Hf Hf O O O O O Y Y O O Y Y O O O Y Ta O Ta O Y O O O", "tags": "0101000011111101111111011001100100101110100001111000001000010100110100101212211221211221122211122111212111112212111122111222121212212212221212221111111111111111111111", "positions_angstrom": [[3.743, 9.258, 7.579], [3.511, 3.106, 11.419], [0.996, 9.025, 6.738], [1.806, 10.156, 10.519], [5.669, 6.847, 7.745], [3.729, 0.395, 7.793], [1.188, 6.043, 6.418], [9.689, 3.949, 6.187], [5.385, 8.703, 14.005], [10.529, 6.151, 12.39], [7.165, 10.567, 18.313], [8.724, 1.268, 9.592], [1.25, 7.512, 10.435], [2.453, 2.674, 12.606], [6.398, 7.084, 9.17], [6.213, 2.882, 14.608], [3.398, 9.005, 16.26], [5.83, 4.46, 14.814], [0.501, 4.908, 10.226], [8.99, 0.114, 10.664], [3.902, 6.338, 18.171], [0.92, 3.266, 12.336], [3.985, 4.706, 6.54], [3.54, 9.056, 12.122], [9.874, 2.982, 12.923], [5.349, 4.508, 5.614], [6.988, 3.467, 7.448], [8.702, 2.733, 10.278], [9.902, 3.241, 18.805], [10.188, 5.199, 8.853], [9.614, 4.097, 7.814], [6.121, 2.679, 11.178], [8.946, 6.193, 9.137], [3.477, 3.138, 6.778], [9.512, 9.354, 12.99], [4.702, 2.614, 8.86], [3.165, 10.39, 17.03], [8.846, 0.111, 12.295], [4.668, 2.312, 10.504], [4.295, 1.884, 7.475], [7.534, 3.508, 11.102], [2.595, 9.152, 6.43], [4.532, 5.652, 7.79], [8.241, 4.316, 5.482], [0.747, 9.041, 8.348], [2.546, 1.048, 12.667], [1.124, 6.085, 11.195], [7.742, 7.246, 11.368], [7.273, 0.279, 12.621], [8.18, 1.117, 6.443], [0.695, 7.567, 6.071], [9.844, 1.242, 8.453], [0.072, 10.287, 6.25], [0.232, 5.026, 5.601], [4.296, 0.748, 10.775], [2.716, 5.594, 6.015], [6.854, 4.629, 6.296], [5.634, 1.477, 6.663], [7.288, 1.22, 8.854], [1.804, 1.404, 20.048], [9.772, 1.103, 6.801], [6.137, 8.136, 15.292], [5.046, 8.304, 7.243], [3.22, 8.6, 8.972], [7.108, 4.892, 10.437], [7.595, 6.4, 10.04], [6.85, 6.189, 6.806], [1.726, 8.809, 9.611], [0.929, 5.877, 8.029], [10.278, 2.436, 6.003], [3.061, 10.444, 11.529], [7.044, 1.832, 7.358], [9.286, 8.624, 16.729], [3.013, 3.198, 22.091], [5.655, 1.56, 18.832], [1.764, 6.69, 23.677], [5.868, 4.944, 24.101], [10.059, 6.538, 14.981], [2.944, 10.116, 19.98], [0.618, 4.94, 24.104], [1.765, 3.192, 23.677], [6.963, 1.54, 20.344], [8.262, 3.191, 22.092], [9.593, 1.343, 16.898], [7.836, 0.886, 15.317], [9.676, 8.44, 22.573], [7.014, 3.192, 23.678], [9.048, 8.431, 20.336], [2.947, 3.24, 19.869], [0.62, 8.44, 24.098], [4.427, 8.444, 22.573], [5.542, 10.194, 22.288], [1.728, 2.892, 17.875], [3.072, 3.222, 16.194], [10.0, 6.572, 18.526], [0.62, 1.442, 24.1], [8.262, 6.695, 22.091], [9.52, 1.404, 20.419], [3.397, 1.188, 16.115], [8.661, 6.513, 16.343], [3.061, 4.946, 24.05], [8.359, 6.484, 19.884], [0.29, 6.688, 22.288], [7.013, 2.945, 18.122], [4.135, 4.934, 20.474], [4.151, 8.45, 20.437], [8.271, 10.381, 20.054], [7.42, 6.741, 18.105], [0.292, 3.192, 22.287], [3.011, 10.191, 22.09], [1.609, 7.417, 17.312], [9.677, 4.94, 22.574], [9.732, 10.178, 18.649], [1.909, 4.929, 16.369], [0.307, 1.486, 18.613], [2.879, 6.738, 14.619], [8.312, 1.446, 24.049], [1.763, 10.19, 23.675], [0.286, 8.414, 18.376], [1.747, 10.296, 17.894], [1.656, 8.44, 19.882], [9.677, 1.443, 22.574], [5.869, 1.442, 24.103], [7.013, 6.693, 23.676], [8.171, 3.297, 19.939], [3.062, 8.442, 24.048], [3.063, 6.642, 19.963], [3.061, 1.444, 24.043], [7.078, 4.954, 15.851], [8.308, 4.943, 24.046], [4.427, 4.944, 22.574], [6.988, 4.922, 19.894], [8.312, 8.443, 24.05], [8.261, 10.194, 22.092], [0.555, 4.759, 17.939], [5.541, 3.193, 22.289], [3.012, 6.693, 22.091], [5.87, 8.445, 24.1], [4.3, 1.478, 20.426], [0.288, 10.191, 22.288], [10.042, 3.547, 14.435], [4.429, 1.442, 22.572], [7.015, 10.193, 23.678], [5.541, 6.694, 22.286], [8.449, 3.734, 12.471], [9.426, 4.696, 16.829], [7.508, 7.372, 14.898], [1.775, 5.016, 19.607], [8.916, 7.386, 13.105], [1.147, 5.293, 14.096], [5.232, 7.131, 16.198], [6.607, 9.471, 16.101], [5.857, 5.131, 17.914], [8.36, 3.018, 15.79], [5.464, 5.45, 13.636], [4.284, 3.087, 18.319], [4.62, 4.431, 15.998], [6.016, 0.509, 14.158], [3.259, 7.089, 16.394], [4.217, 10.509, 18.315], [8.346, 10.3, 16.773], [2.481, 5.804, 12.041], [4.176, 7.107, 12.78], [2.718, 3.278, 14.148], [9.662, 1.413, 12.854], [9.438, 4.935, 20.522]]}, "run_times": ["melt and quench of 2 cells with the learned potential PET-MAD, 64 runs (166 atoms): 3,038 to 5,411 s each on 4 vCPUs (AMD EPYC).", "r²SCAN relaxation, 128 runs (166 atoms): 117 to 782 s each on 16 vCPUs (AMD EPYC, Intel Xeon).", "HSE06 single point, 4 runs (166 atoms): 373 to 841 s each on 16 vCPUs (AMD EPYC, Intel Xeon)."]}